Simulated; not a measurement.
{"formula": "AgAlSe2", "space_group": "I-42d", "property": "relaxed structure and ground state", "method": {"name": "PBEsol", "program": "VASP 6.6.1", "in_general": "The crystal is relaxed with density functional theory in VASP, a plane-wave PAW code, using PBEsol, a GGA functional, with spin. DFT starts from a learned potential's guess (PET-MAD or PET-OMat) where that lies near the starting structure, and from the starting structure too where the guess goes far. A few collinear magnetic orders are tried wherever a moment survives, and the relaxation keeps the starting symmetry unless such an order lowers it. All this is at 0 K, for perfectly ordered crystals, without zero-point energy, spin–orbit coupling, a Hubbard U or long-range dispersion forces. VASP gives the energies, forces and stresses, and our own optimiser moves the atoms and the cell, with the stress corrected for the finite cutoff."}, "structure": {"cell": {"a": 5.913, "c": 11.02}, "sites": [["Ag", "4a", 0, 0, 0], ["Al", "4b", 0, 0, 0.5], ["Se", "8d", 0.2801, 0.25, 0.125]], "relaxed_in": "PBEsol", "starting_structure": "a measured one from the Crystallography Open Database", "before_relaxation": {"space_group": "I-42d", "cell": {"a": 5.956, "c": 10.75}, "sites": [["Ag", "4a", 0, 0, 0], ["Al", "4b", 0, 0, 0.5], ["Se", "8d", 0.27, 0.25, 0.125]]}}, "values": {"volume_Å3_per_atom": 24.08, "density_g_per_cm3": 5.05, "formation_energy_eV_per_atom": -0.572, "band_gap_eV": 1.07, "least_direct_gap_eV": 1.07, "magnetic_order": "none"}, "measured": ["Measured at an unlisted temperature: a = 5.956 Å and c = 10.750 Å (Hahn et al., Zeitschrift für anorganische und allgemeine Chemie, 1953; COD 1509160). The relaxed volume is 1.0% larger. In the measured cell, the relaxed fractional coordinates put every atom within 0.06 Å of its measured place."], "notes_on_the_results": {"notes": ["Relaxed AgAlSe₂: space group I-42d, 8 atoms in the primitive cell, 24.08 Å³ per atom, 5.05 g/cm³", "Neighbours: Ag has 4 Se at 2.61 Å [AgSe₄ tetrahedron, angles 106 to 116°]. Al has 4 Se at 2.40 Å [AlSe₄ tetrahedron]. Se has 2 Al at 2.40 Å and 2 Ag at 2.61 Å.", "Formation energy: −0.572 eV per atom, from fcc Ag (space group Fm-3m), fcc Al (space group Fm-3m) and trigonal Se (space group P3_121).", "Magnetism: no moments survive from a start with parallel spins.", "Band gap (PBEsol): 1.07 eV, direct, at Γ."]}, "run_times": {"this_calculation": ["VASP, PBEsol single point, 2 runs (8 atoms): 21 s (5×5×5 k-mesh) and 31 s (3×3×3 k-mesh, spin-polarised, light settings) on 16 vCPUs (AMD EPYC).", "The learned potential PET-OMat, finite-difference Hessian to precondition DFT's relaxation (8 atoms): 17 s on 4 vCPUs (Intel Xeon).", "VASP, PBEsol relaxation (8 atoms, 3×3×3 k-mesh, 4 steps): 51 s on 16 vCPUs (AMD EPYC).", "VASP, PBEsol single point with band energies (8 atoms, 75 k-points, bands at 52 k-points): 41 s on 16 vCPUs (AMD EPYC).", "Together these used 40 vCPU-minutes."]}}